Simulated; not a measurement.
{"formula": "SrGa2P2", "space_group": "P2/m", "property": "refractive index and optical absorption", "method": {"name": "r²SCAN by independent particles, moved to HSE06's gap, without excitons, local fields, phonons or spin–orbit coupling", "program": "dft", "known_error": "In our tests on 54 crystals with direct gaps over 1.2 eV, it missed the refractive index measured below the gap by 3% on average, while Abbe numbers were about a quarter too high, and absorption near the edge was often only half the measured."}, "notes": ["The onsets share the error of HSE06's gap. In our tests on 150 semiconductors to which it gave 1 to 4 eV, HSE06 missed the measured gap by 0.3 eV on average, and was up to about 1 eV too narrow in ionic ones.", "Coordinates of k are in the reciprocal axes of the conventional cell."], "caution": "Some of these results are doubtful; see the notes after them.", "structure": {"cell": {"a": 9.408, "b": 3.916, "c": 12.215, "beta": 96.23}, "sites": [["Sr", "1a", 0, 0, 0], ["Sr", "1g", 0.5, 0, 0.5], ["Sr", "2n", 0.1963, 0.5, 0.2786], ["Ga", "2m", 0.111, 0, 0.5659], ["Ga", "2m", 0.3975, 0, 0.0548], ["Ga", "2n", 0.1986, 0.5, 0.8269], ["Ga", "2n", 0.3998, 0.5, 0.7217], ["P", "2m", 0.0586, 0, 0.759], ["P", "2m", 0.4468, 0, 0.2538], ["P", "2n", 0.244, 0.5, 0.0246], ["P", "2n", 0.2609, 0.5, 0.5396]], "relaxed_in": "r²SCAN", "starting_structure": "a calculated one from the Open Quantum Materials Database"}, "values": {"refractive_index_at_long_wavelengths": 3.17, "electronic_permittivity": 10.1, "refractive_index_at_589_nm": 3.74, "refractive_index_at_589_nm_by_polarisation": {"along b": 3.64, "at 17° from c": 3.71, "at 10° from a": 3.88}, "birefringence_at_long_wavelengths": 0.04, "birefringence_at_589_nm": 0.238, "abbe_number": null, "onset_of_direct_absorption_at_1_per_μm_eV": 1.81, "onset_above_band_gap_eV": 0.78, "onset_of_direct_absorption_at_10_per_μm_eV": 2.54, "direct_absorption_at_589_nm_per_μm": 2.9, "efficiency_of_an_ideal_solar_cell_0.5_μm_thick_by_direct_absorption_percent": 15.4}, "ground_state": {"method": "r²SCAN", "program": "dft", "energy_above_hull_meV_per_atom": 0, "magnetic_order": "none"}, "notes_on_the_results": {"notes": ["Every transition is moved up by 0.31 eV, which makes the least direct gap 1.25 eV, as in HSE06. The band gap in HSE06 is 1.03 eV, and without phonons nothing is absorbed between the two.", "The transition across r²SCAN's least direct gap, at the zone-boundary point k = (0.5, 0, −0.5), is weak: its Kane energy 2|p|²/m is 0.04 eV, as a mean over polarisations. The first transition at that point whose mean Kane energy is 1 eV or more lies 1.07 eV higher.", "Direct absorption that is under 1 per μm, but can still matter in a thick piece, begins at the least direct gap of 1.25 eV.", "Some polarisation reaches 1 per μm at 1.57 eV, and at 2.08 eV all of them do, a spread of 0.52 eV. The first polarisation lies at 21° from a and the last along b, 90° apart.", "Up to 8 eV, the mean ε₂, smoothed, has a peak of 18 at 4.5 eV.", "Light of 589 nm lies above the direct gap, so the index there is the real part of a complex one, which we haven't tested and which can change fast with the wavelength. The mean index rises by 0.5160 from 656 to 486 nm, for an Abbe number of 5.3, which doesn't count, since the crystal absorbs at or near those wavelengths.", "Sunlight (AM1.5G) offers 46.6 mA/cm² above the band gap of 1.03 eV, of which a film 500 nm thick on a mirror, with no reflection at its front, absorbs 23.2 by direct transitions. With only the radiative loss of a perfect absorber with that gap, a film's efficiency would be 15.4%.", "The remaining notes are on the crystal's structure and ground state.", "At its size, the gap in r²SCAN is typically 20 to 40% too narrow, by our tests, and can be under half the real one."]}, "run_times": {"this_property": ["HSE06 single point with band energies (20 atoms, 36 k-points, bands at 6 k-points): 34 s on 32 vCPUs (AMD EPYC).", "r²SCAN single point with independent-particle optics, 2 runs (20 atoms, 84 k-points): 20 s (1 k-point for the optics, 49 empty bands) and 5.5 min (104 empty bands) on 16 vCPUs (AMD EPYC).", "Together these used 1.9 vCPU-hours."]}}